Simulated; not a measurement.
{"subject": "Diffusion of one Cu adatom on Co(0001) with Ge in a quarter of its top layer", "series": ["Adatoms on Co(0001) with Ge in a quarter of its top layer, in which the adatom changes", "Cu adatoms on Co(0001), with a solute in a quarter of its top layer, in which the solute changes"], "substrate": "The cell has Co₆₀Ge₄ and one adatom, in 10.06 × 10.06 Å at 60°, and is 22.0 Å high. It was cut from the hcp crystal (a = 2.516 Å in RPBE, and r²SCAN+rVV10's c/a of 1.626), with close-packed rows along x, and its lowest 32 atoms are held. The added element's arrangement is a chosen model, p(2×2), and wasn't compared with others, such as mixed, clustered or misfitted ones. In RPBE the slab's moments of over 0.3 μB are all parallel. The clean slab was relaxed in each semilocal method, also from one random shake, which found nothing lower by over 0.02 eV. No other reconstruction was tried, whatever the real face does.", "method": {"RPBE": "Plane-wave PAW in the DFT code, with a cutoff of 420 eV (the middle of a smooth one), 3 × 3 k-points centred on Γ, Gaussian smearing of 0.15 eV extrapolated to zero, and a dipole correction. Spin is collinear, with a free moment. Each site and saddle is converged to 0.03 eV/Å on DFT's own forces, and each saddle's DFT curvature along its path is negative or nearly zero, unless a doubt says otherwise. Forces had an SCF tolerance of 1e-6 eV an atom, which is looser than the default. Each energy had the default, and the program's search for lower electronic states. In a magnetic slab that search keeps the order of the slab's moments.", "r²SCAN+rVV10": "Converged in the same way at its own lattice constant (-2.1%), with a cutoff of 510 eV. Its points began at RPBE's, and it had no search of its own for other sites or paths.", "search": "The learned potential PET-OMat-S v1.0.0, corrected to this case's 13 RPBE points, proposed the structures. From 10 unlike places it found 2 sites and traced 1 path between sites, and 5 exchanges with one surface atom, of which DFT followed the lowest if it came within about 0.6 eV of the hops. Every energy here is DFT's, but which sites a saddle joins, and the stability of each point in other directions, rest on that corrected potential. An exchange that DFT didn't follow can still end far below the adatom's lowest site.", "left_out": "The energies have no zero-point or thermal part, and no spin–orbit coupling. The cell is neutral, and the surface has no defects but those named."}, "known_errors": ["No measurement on a strained, capped, alloyed or partly covered metal was compared. Against 87 measured barriers on flat faces, mostly of metals, r²SCAN+rVV10's median error is 26% (0.08 eV), more often too high than too low, which misses our mark of 20%. Between cases that share an adatom or a substrate and differ by over 0.1 eV, it has the right order in 169 of 186 pairs, with a mean error of 47% of the mean difference. The measurements have errors too, and those of different laboratories sometimes differ severalfold. On the 67 that all three have, the median errors are 25% in r²SCAN+rVV10, 26% in PBEsol and 19% in RPBE.", "Against 26 measured adsorption energies of metal atoms, nearly all on metals, r²SCAN+rVV10's median error is 26% (0.53 eV; always guessing the measured median gives 15%), and it binds too strongly in 21. That misses our mark of 10%.", "A harder search from other starts, begun on another potential, was made for 24 random cases of this sort. It changed none of 31 barriers by over 0.03 eV, and 2 more had a value in only one of the searches. Rearranged structures are only met by chance, and it met one over 0.1 eV below the usual search's lowest in 1 of those cases. In one its lowest site was 1.6 eV (20%) higher.", "In 15 random cases on flat metals, two more layers with a finer k-mesh and more vacuum changed barriers by a mean of 0.01 eV (2% of their mean size) and at most 0.03 eV, and adsorption energies by a mean of 0.04 eV (1% or less of their mean size) and at most 0.14 eV. In 1 case the larger cell gave no barrier. In one more the two cells' lowest sites were unlike structures, 2.8 eV apart.", "In 11 random cases on flat metals, a wider cell changed barriers by a mean of 0.01 eV (3% of their mean size) and at most 0.07 eV, and adsorption energies by a mean of 0.04 eV (1% of their mean size) and at most 0.11 eV. In one more the two cells' lowest sites were unlike structures, 1.1 eV apart."], "meanings": "An adsorption energy is from the clean slab and the free atom, and is negative where the atom binds. A barrier for hopping is the highest saddle on the lowest route that was found from the adatom's lowest site to a copy of it, less that site's energy. A structure counts as rearranged, and not as a site, if an atom of the slab has left its place, or if the adatom lies over 2 Å below where it would touch the slab from above (by covalent radii).", "energies_eV": {"barrier for hopping, in the easiest direction": {"RPBE": 0.286, "r²SCAN+rVV10": 0.312}, "adsorption energy": {"RPBE": -2.275, "r²SCAN+rVV10": -2.888}}, "rates_per_second": {"about": "At 25, 100, 250 and 400 °C, for crossing one copy of that saddle from the site that its barrier counts from, by transition-state theory with no tunnelling or recrossing. Every method takes RPBE's prefactors, which treat the adatom alone, on a held slab, as a quantum harmonic oscillator. The prefactors haven't been checked against measurements, and an error of 0.1 eV in a barrier changes a rate 49-fold at 25 °C and 5.6-fold at 400 °C.", "hopping, in the easiest direction": {"prefactor": "1.6e12, 1.6e12, 1.6e12, 1.6e12 (from vibrations of 2.2, 2.2 and 5.1 THz at the site, and 2.9 and 5.2 THz across the saddle)", "RPBE": "2.3e7, 2.1e8, 2.7e9, 1.1e10", "r²SCAN+rVV10": "8.3e6, 9.5e7, 1.5e9, 7.2e9"}}, "routes_in_RPBE": {"barrier for hopping, in the easiest direction": "Routes of this height span the whole plane. On the corrected potential one of them has 2 moves, of 2.9 and 2.9 Å, and advances by (2.5, 4.3) Å."}, "sites_and_saddles_in_RPBE": {"lowest site": {"place": "an hcp hollow (above an atom of the second layer)", "nearest_neighbours_A": "3 Co at 2.45", "height_over_the_clean_slab's_outermost_atom_A": 1.68, "most_displaced_atom_of_the_slab": "Co, by 0.04 Å", "adatom's_Bader_charge_e": 0.02, "adatom's_Hirshfeld_moment_muB_along_the_top_layer's": 0.1, "change_in_the_work_function_eV": -0.39, "atoms_around_the_adatom_A": "Cu 0.00 0.00 0.00; Co 0.00 1.47 -1.97; Co 1.27 -0.73 -1.97; Co -1.27 -0.73 -1.97; Ge 2.52 1.45 -1.70; Ge 0.00 -2.91 -1.70; Ge -2.52 1.45 -1.70; Co 0.00 0.00 -3.98"}, "saddle of the hop": {"energy_over_the_lowest_site_eV": 0.286, "place": "0.3 Å from a bridge", "nearest_neighbours_A": "1 Co at 2.33, 1 Ge at 2.43", "height_over_the_clean_slab's_outermost_atom_A": 1.72, "most_displaced_atom_of_the_slab": "Ge, by 0.11 Å", "adatom's_Bader_charge_e": 0.04, "adatom's_Hirshfeld_moment_muB_along_the_top_layer's": 0.01, "change_in_the_work_function_eV": -0.37, "adatom's_rough_share_of_the_motion_along_the_path": 0.96, "atoms_around_the_adatom_A": "Cu 0.00 0.00 0.00; Co 0.51 0.89 -2.09; Ge -0.83 -1.42 -1.78; Co 1.70 -1.33 -1.98; Co -2.00 0.82 -1.99; Co 3.00 0.83 -2.03; Co -0.79 3.02 -2.03; Ge 1.74 3.02 -1.73; Co 0.47 -0.63 -4.02; Co 0.48 -3.55 -2.04; Co -3.33 -1.35 -2.04"}, "other site 1": {"energy_over_the_lowest_site_eV": 0.024, "place": "an fcc hollow (above no atom of the second layer)", "nearest_neighbours_A": "3 Co at 2.46", "height_over_the_clean_slab's_outermost_atom_A": 1.69, "most_displaced_atom_of_the_slab": "Co, by 0.03 Å", "adatom's_Bader_charge_e": 0.03, "adatom's_Hirshfeld_moment_muB_along_the_top_layer's": 0.06, "change_in_the_work_function_eV": -0.36, "atoms_around_the_adatom_A": "Cu 0.00 0.00 0.00; Co -1.27 0.73 -1.97; Co 1.27 0.73 -1.97; Co 0.00 -1.47 -1.97; Ge -2.51 -1.45 -1.69; Ge 0.00 2.90 -1.69; Ge 2.51 -1.45 -1.69"}}, "clean_surface": {"work_function_eV": {"RPBE": 4.5, "r²SCAN+rVV10": 4.54}, "top_layer's_d_band_centre_from_the_Fermi_level_eV": {"RPBE": {"Co": -1.45}}, "largest_Hirshfeld_moment_of_an_atom_muB": {"RPBE": 1.82, "r²SCAN+rVV10": 1.81}}, "free_atom": {"moment_muB": {"RPBE": 1.0, "r²SCAN+rVV10": 1.0}}, "run_times": ["r²SCAN+rVV10 relaxation of a bulk metal in the DFT code (2 atoms): 14 s on 8 vCPUs (AMD EPYC).", "r²SCAN+rVV10 relaxation of a clean slab (64 atoms): 341 s on 16 vCPUs (AMD EPYC).", "RPBE relaxation of a bulk metal in the DFT code (2 atoms): 13 s on 8 vCPUs (AMD EPYC).", "RPBE relaxation of a clean slab, 2 runs (64 atoms): 35 to 158 s each on 16 vCPUs (AMD EPYC).", "search for sites and paths on the learned potential PET-OMat-S v1.0.0 (65 atoms): 209 s on 8 vCPUs (AMD EPYC).", "RPBE single points that steer the search in the DFT code, 4 runs (65 atoms): 42 to 201 s each on 16 vCPUs (AMD EPYC, Intel Xeon).", "search for sites and paths on the learned potential PET-OMat-S v1.0.0, corrected to the DFT points so far, 2 runs (65 atoms): 133 to 285 s each on 8 vCPUs (AMD EPYC).", "RPBE points that settle a minimum, and its search for lower states, in the DFT code, 2 runs (65 atoms): 243 to 268 s each on 16 vCPUs (Intel Xeon, Intel Xeon 6975P-C).", "RPBE points that settle a saddle, and its search for lower states, in the DFT code (65 atoms): 397 s on 16 vCPUs (Intel Xeon Platinum 8488C).", "RPBE single point of a clean slab, with the search for lower states, in the DFT code (64 atoms): 153 s on 16 vCPUs (AMD EPYC).", "RPBE states of a free atom in the DFT code (1 atoms): 11 s on 8 vCPUs (AMD EPYC).", "RPBE single points for the adatom's vibrations in the DFT code, 2 runs (65 atoms): 220 to 712 s each on 16 vCPUs (AMD EPYC, Intel Xeon).", "r²SCAN+rVV10 single point of a clean slab, with the search for lower states, in the DFT code (64 atoms): 288 s on 16 vCPUs (AMD EPYC).", "r²SCAN+rVV10 states of a free atom in the DFT code (1 atoms): 30 s on 8 vCPUs (AMD EPYC).", "r²SCAN+rVV10 points that settle a minimum, and its search for lower states, in the DFT code, 2 runs (65 atoms): 404 to 783 s each on 16 vCPUs (AMD EPYC 9755, AMD EPYC 9R45).", "r²SCAN+rVV10 points that settle a saddle, and its search for lower states, in the DFT code (65 atoms): 1,000 s on 16 vCPUs (Intel Xeon)."]}